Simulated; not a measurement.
{"material": "amorphous Al₇₄Si₁₉P₇ oxide", "family": "silicate glasses and oxynitrides", "design": {"base": "Al", "second": "P", "second_percent": 7, "third": "Si", "third_percent": 19, "fourth": null, "fourth_percent": 0, "nitrogen": 0}, "nominal_atomic_percent": {"Al": 27.77, "O": 62.48, "P": 2.63, "Si": 7.13}, "method": "One cell of this glass, which learned potentials quenched from the melt and DFT then relaxed. One cell's values scatter about the glass's. Springs kept the hot anions from pairing. So fast a quench leaves more disorder than a real glass has, and the composition may really crystallise or unmix. VASP then calculated the cells in r²SCAN+rVV10 at one k-point, without spin. A cell counts as relaxed if no force is over 0.15 eV/Å. A learned potential proposes how the ions follow a strain or a field, and directions in which it slides are pinned. That can leave one cell's modulus a fifth too high. The moduli are Voigt's averages, an upper bound. Neighbours are counted within 1.32 times the cation's usual distance to its three nearest anions, and their means are over the cations. The mean bond length averages each kind of bond's median. The formation energy is from the elements' crystals and molecules, whose runs had their own cutoff and k-meshes, with no correction. The electrons' responses are plain r²SCAN's. The spectrum is of independent electrons on a finer mesh, with the empty bands raised by HSE06's shift. Tauc's line is fitted where α is 30,000 to 200,000 per cm, and no gap is given where it ends well below the cells' lowest transitions. The index is at 633 nm, from ε∞ in a finite field, with that spectrum's dispersion.", "check_against_measurements": {"summary": "Against measurements on dense films and bulk glasses of oxides and oxynitrides, this method's mean error, and its root-mean-square error in a change, were: density 1% low and 5% (45 cases); Young's modulus 18% low and 21% (29 cases); index 1% high and 3% (34 cases); dielectric constant κ 3% low and 37% (76 cases); Tauc gap 13% low and 23% (31 cases, and 1 with no value). Over amorphous materials of all sorts, they were 1% high and 2% for 50 bond lengths, and 1% high and 13% for 53 coordination numbers. No formation energy or thermal conductivity was compared.", "properties": {"density": {"bar": "met", "least_change_taken_as_resolved": "12%"}, "Young's modulus": {"bar": "missed, with an error in a change of 21% (23% among films), against a bar of 11% and 64% for predicting no change", "least_change_taken_as_resolved": "26%"}, "refractive index": {"bar": "missed, with an error in a change of 4.1% among films, against a bar of 3.5% and 19% for predicting no change", "least_change_taken_as_resolved": "7%"}, "dielectric constant κ": {"bar": "missed, with an error in a change of 37% (45% among films), against a bar of 15% and 90% for predicting no change", "least_change_taken_as_resolved": "57%"}, "Tauc gap": {"bar": "missed, with an error in a change of 23%, against a bar of 9% and 39% for predicting no change", "least_change_taken_as_resolved": "26%"}, "mean bond length": {"bar": "missed, with an error in a change of 2.7% among films, against a bar of 2% and 22% for predicting no change", "least_change_taken_as_resolved": "4%"}, "mean coordination number": {"bar": "missed, with an error in a change of 13% (15% among films), against a bar of 10% and 69% for predicting no change", "least_change_taken_as_resolved": "17%"}}}, "atoms_in_the_cell": {"Al": 27, "O": 62, "P": 3, "Si": 7}, "density_g_per_cm3": 3.015, "youngs_modulus_gpa": 138.035, "mean_coordination": 4.405, "mean_bond_length_angstrom": 1.752, "formation_energy_ev_per_atom": -3.079, "static_dielectric_constant": 6.947, "refractive_index": 1.635, "tauc_gap_ev": 5.851, "bulk_modulus_gpa": 106.864, "shear_modulus_gpa": 53.722, "electronic_dielectric_constant": 2.638, "hse06_gap_between_levels_at_gamma_ev": 5.645, "failures": [], "structure_from_the_learned_potential": {"cubic_cell_side_angstrom": 10.354, "positions_angstrom": {"Al": [[3.78, 0.622, 2.954], [7.817, 4.983, 0.085], [3.223, 1.301, 0.501], [0.517, 0.667, 2.412], [7.187, 2.066, 9.467], [4.328, 8.052, 7.662], [10.031, 1.103, 8.615], [1.319, 7.684, 1.692], [4.557, 5.945, 4.462], [4.086, 6.003, 1.052], [4.828, 3.103, 2.521], [6.501, 7.694, 10.005], [4.84, 3.915, 9.81], [0.172, 1.762, 5.338], [6.099, 5.583, 7.817], [9.382, 7.279, 0.303], [7.626, 10.214, 5.795], [8.648, 3.21, 6.588], [2.481, 6.134, 9.117], [4.671, 0.417, 5.67], [8.408, 10.116, 0.73], [8.833, 6.089, 2.789], [1.843, 9.125, 9.373], [4.749, 10.314, 8.696], [3.198, 3.032, 5.164], [0.196, 4.349, 4.989], [5.916, 2.513, 7.079]], "O": [[9.897, 1.776, 6.999], [3.256, 7.16, 5.267], [1.447, 3.017, 5.325], [6.328, 0.794, 6.477], [4.6, 1.585, 1.534], [6.607, 6.022, 9.47], [4.965, 6.615, 7.093], [0.7, 8.245, 0.033], [1.362, 4.79, 9.306], [9.76, 4.673, 6.812], [5.352, 3.956, 8.024], [3.554, 2.414, 3.583], [4.171, 9.744, 7.078], [1.084, 5.88, 5.063], [8.027, 0.574, 4.256], [6.932, 3.424, 5.718], [9.354, 3.012, 4.951], [8.438, 7.369, 4.048], [10.055, 2.224, 2.473], [9.201, 4.002, 0.938], [9.18, 5.919, 9.353], [2.482, 6.671, 0.855], [6.349, 8.324, 3.136], [2.819, 7.875, 8.643], [1.322, 3.623, 1.248], [7.112, 0.38, 1.714], [7.92, 6.288, 1.262], [4.045, 9.358, 2.212], [2.214, 5.884, 7.291], [0.57, 9.842, 8.286], [5.419, 0.488, 3.942], [4.629, 4.333, 1.298], [0.653, 0.433, 4.249], [10.146, 6.888, 1.884], [5.595, 1.439, 8.972], [3.352, 4.824, 5.312], [3.188, 2.856, 9.928], [1.155, 8.879, 5.912], [6.623, 2.57, 3.094], [0.772, 2.09, 9.533], [10.022, 7.359, 7.431], [7.651, 2.732, 7.927], [8.552, 0.914, 9.682], [4.267, 2.119, 6.214], [6.821, 8.689, 5.533], [3.174, 10.35, 9.654], [5.275, 7.454, 0.889], [5.285, 4.361, 3.866], [7.923, 4.841, 3.614], [8.073, 8.522, 10.313], [5.537, 8.737, 8.92], [9.864, 9.966, 1.578], [0.012, 4.628, 3.115], [6.177, 6.483, 4.79], [3.134, 10.26, 4.63], [9.029, 9.702, 6.633], [4.044, 5.523, 9.632], [2.17, 0.808, 1.843], [1.558, 8.605, 3.185], [4.234, 6.685, 2.869], [6.72, 3.53, 10.327], [7.677, 5.954, 7.138]], "P": [[10.277, 3.624, 1.932], [2.394, 6.027, 5.827], [7.0, 7.681, 4.419]], "Si": [[4.936, 8.091, 2.348], [1.702, 9.472, 4.509], [9.172, 5.98, 7.681], [6.855, 0.907, 3.208], [1.606, 3.396, 9.967], [6.83, 3.873, 4.155], [10.319, 8.885, 7.013]]}}, "structure_relaxed_by_dft": {"cubic_cell_side_angstrom": 10.345, "positions_angstrom": {"Al": [[3.778, 0.626, 2.952], [7.808, 4.974, 0.092], [3.222, 1.303, 0.496], [0.522, 0.661, 2.414], [7.183, 2.059, 9.468], [4.319, 8.041, 7.651], [10.02, 1.095, 8.6], [1.314, 7.68, 1.689], [4.547, 5.943, 4.462], [4.08, 6.001, 1.043], [4.825, 3.106, 2.515], [6.493, 7.684, 9.989], [4.839, 3.923, 9.799], [0.164, 1.76, 5.323], [6.096, 5.58, 7.803], [9.368, 7.261, 0.314], [7.622, 10.205, 5.792], [8.638, 3.198, 6.585], [2.471, 6.138, 9.118], [4.672, 0.422, 5.663], [8.405, 10.101, 0.724], [8.828, 6.09, 2.798], [1.838, 9.116, 9.368], [4.741, 10.303, 8.688], [3.191, 3.032, 5.157], [0.187, 4.348, 4.989], [5.912, 2.509, 7.079]], "O": [[9.884, 1.762, 6.984], [3.242, 7.159, 5.258], [1.441, 3.011, 5.31], [6.327, 0.803, 6.466], [4.597, 1.589, 1.53], [6.601, 6.012, 9.457], [4.962, 6.609, 7.075], [0.686, 8.229, 0.025], [1.347, 4.795, 9.293], [9.757, 4.661, 6.808], [5.353, 3.956, 8.017], [3.556, 2.412, 3.579], [4.175, 9.733, 7.065], [1.073, 5.879, 5.067], [8.027, 0.561, 4.247], [6.923, 3.424, 5.722], [9.334, 3.01, 4.943], [8.43, 7.365, 4.057], [10.061, 2.22, 2.471], [9.192, 3.992, 0.941], [9.167, 5.901, 9.35], [2.478, 6.672, 0.844], [6.345, 8.314, 3.133], [2.811, 7.872, 8.629], [1.32, 3.63, 1.245], [7.107, 0.382, 1.701], [7.917, 6.279, 1.268], [4.05, 9.361, 2.2], [2.213, 5.884, 7.285], [0.568, 9.831, 8.281], [5.417, 0.488, 3.937], [4.631, 4.336, 1.294], [0.658, 0.432, 4.244], [10.139, 6.883, 1.896], [5.596, 1.435, 8.957], [3.339, 4.825, 5.304], [3.185, 2.857, 9.914], [1.157, 8.867, 5.911], [6.62, 2.57, 3.093], [0.765, 2.087, 9.521], [10.025, 7.343, 7.433], [7.65, 2.727, 7.929], [8.55, 0.906, 9.669], [4.263, 2.124, 6.208], [6.806, 8.686, 5.525], [3.165, 10.341, 9.641], [5.276, 7.44, 0.887], [5.277, 4.358, 3.867], [7.923, 4.839, 3.617], [8.064, 8.508, 10.302], [5.525, 8.726, 8.915], [9.856, 9.954, 1.579], [0.011, 4.62, 3.114], [6.17, 6.477, 4.779], [3.138, 10.251, 4.627], [9.01, 9.674, 6.637], [4.033, 5.522, 9.616], [2.172, 0.817, 1.842], [1.567, 8.598, 3.177], [4.225, 6.679, 2.866], [6.714, 3.526, 10.322], [7.674, 5.947, 7.123]], "P": [[10.269, 3.618, 1.931], [2.385, 6.024, 5.824], [6.99, 7.676, 4.418]], "Si": [[4.93, 8.084, 2.341], [1.706, 9.459, 4.508], [9.169, 5.967, 7.677], [6.854, 0.904, 3.201], [1.6, 3.397, 9.949], [6.824, 3.872, 4.157], [10.31, 8.87, 7.012]]}}, "run_times": ["melt and quench on the learned potential PET-MAD-S 1.6 (with VASP's single points, to correct its pressure), 6 runs (98 to 99 atoms): 6,589 to 9,668 s each on 4 vCPUs (AMD EPYC).", "r²SCAN+rVV10 relaxation in VASP, 6 runs (98 to 99 atoms): 128 to 440 s each on 16 vCPUs (AMD EPYC, Intel Xeon).", "r²SCAN response to a field in VASP, 4 runs (98 to 99 atoms): 348 to 1,127 s each on 16 vCPUs (AMD EPYC).", "r²SCAN+rVV10 force constants in VASP, 4 runs (98 to 99 atoms): 327 to 666 s each on 16 vCPUs (AMD EPYC, Intel Xeon).", "r²SCAN+rVV10 elastic constants in VASP, 6 runs (98 to 99 atoms): 443 to 924 s each on 16 vCPUs (AMD EPYC, Intel Xeon).", "HSE06 levels in VASP, 4 runs (98 to 99 atoms): 74 to 84 s each on 16 vCPUs (AMD EPYC, Intel Xeon).", "r²SCAN optical spectrum in VASP, 4 runs (98 to 99 atoms): 362 to 617 s each on 16 vCPUs (AMD EPYC, Intel Xeon)."]}